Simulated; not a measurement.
{"formula": "Sr6Ni2Ag", "space_group": "Immm", "property": "relaxed structure and formation energy", "method": {"name": "r²SCAN", "program": "dft", "known_error": "On magnetic metals in our tests, it missed measured formation enthalpies by 0.08 eV per atom and volumes by 2% on average. Its competing phases and elements may have used any of our builds. Put on one zero, their energies agreed within 0.13 meV per atom in nine of ten, but about one magnetic run in fifty ended in another state."}, "notes": ["A learned potential took the relaxation's first steps, and DFT finished it. No distortion of lower symmetry was looked for, except any that an order of spins or orbitals brings, so the crystal may be unstable against one.", "The hull is built from a list of measured and predicted phases of these elements, in the same method. Most of those were relaxed by a learned potential and then loosely by DFT, which in a few left the potential's cell as it was.", "In our tests the cohesive energies of 22 transition metals missed by 0.4 eV per atom on average, and a compound carries its elements' errors in proportion.", "The states at the Fermi level are averaged over about 0.1 eV.", "A label such as Sr1 counts that element's sites, in the structure's order.", "The formation energy is relative to fcc Sr (ferromagnetic in r²SCAN, unlike the real metal; the moments lower that metal by about 8 meV per Sr atom), ferromagnetic fcc Ni and fcc Ag.", "Our list of phases has no other structure of this formula, so none was compared."], "caution": "Some of these results are doubtful; see the notes after them.", "structure": {"cell": {"a": 10.468, "b": 10.846, "c": 11.115}, "sites": [["Sr", "8l", 0, 0.3011, 0.2094], ["Sr", "8m", 0.1919, 0, 0.1764], ["Sr", "8n", 0.3028, 0.3196, 0], ["Ni", "4g", 0, 0.1057, 0], ["Ni", "4i", 0, 0, 0.3979], ["Ag", "2b", 0, 0.5, 0.5], ["Ag", "2d", 0.5, 0, 0.5]], "relaxed_in": "r²SCAN", "before_relaxation": {"source": "a calculated one from the Alexandria database", "space_group": "Immm", "cell": {"a": 10.456, "b": 10.81, "c": 11.171}, "sites": [["Sr", "8l", 0, 0.2991, 0.2151], ["Sr", "8m", 0.192, 0, 0.1767], ["Sr", "8n", 0.2989, 0.3192, 0], ["Ni", "4g", 0, 0.1098, 0], ["Ni", "4i", 0, 0, 0.3949], ["Ag", "2b", 0, 0.5, 0.5], ["Ag", "2d", 0.5, 0, 0.5]]}}, "values": {"formation_energy_eV_per_atom": 0.005, "energy_above_hull_meV_per_atom": 88, "cohesive_energy_eV_per_atom": 2.54, "band_gap_eV": 0.0, "states_at_fermi_level_per_eV_per_atom": 0.5, "unenhanced_sommerfeld_coefficient_mJ_per_K2_per_mol_of_atoms": 1.19, "density_g_per_cm3": 3.95, "volume_Å3_per_atom": 35.05, "magnetic_order": "ferromagnetic", "kind_of_order_is_decided_in_this_method": false, "net_moment_μB_per_formula_unit": 1.23, "dimensions_of_bonding": 3, "is_polar": false, "nearest_neighbours_Å": {"Ni–Ni": 2.27, "Sr–Ni": 3.03, "Sr–Ag": 3.17}, "neighbours": {"Sr1": "2 Ni at 3.15 and 3.88 Å, 2 Ag at 3.17 and 3.88 Å and 8 Sr at 3.85 to 4.08 Å", "Sr2": "3 Ni (2 at 3.03 and 1 at 3.18 Å), 1 Ag at 3.77 Å and 10 Sr at 3.85 to 4.15 Å", "Sr3": "3 Ni (2 at 3.06 and 1 at 3.93 Å, the nearest two 44° apart), 2 Ag at 3.72 and 4.03 Å and 10 Sr at 3.91 to 4.15 Å", "Ni1 and Ni2": "1 Ni at 2.27 to 2.29 Å and 8 Sr (6 at 3.03 to 3.18 and 2 at 3.88 to 3.93 Å)", "Ag1": "12 Sr (4 at 3.77, 4 at 3.88 and 4 at 4.03 Å) [icosahedron]", "Ag2": "8 Sr (4 at 3.17 and 4 at 3.72 Å)"}, "lowest_mixture_of_other_formulas": [{"formula": "Sr5Ag2", "space_group": "C2/c", "share_of_atoms": 0.389, "formation_energy_eV_per_atom": -0.168, "structure_is_from": "Alexandria"}, {"formula": "Sr2Ni3", "space_group": "P-3m1", "share_of_atoms": 0.37, "formation_energy_eV_per_atom": -0.048, "structure_is_from": "OQMD"}, {"formula": "Sr", "share_of_atoms": 0.241}], "energy_above_that_mixture_meV_per_atom": 88}, "notes_on_the_results": {"notes": ["The magnetic order is undecided, since the lowest states are too close to rank with confidence. DFT often gives a metal weak moments that the real one lacks, so this one's may not be real."]}, "run_times": {"relaxation_and_ground_state": ["The learned potential PET-OMat, first guess at the structure, which DFT may not use (18 atoms): 7 s on 4 vCPUs (AMD EPYC).", "r²SCAN single point, 3 runs (18 atoms): from 23 s (72 k-points, light settings) to 75 s (16 k-points, spin-polarised) on 4 vCPUs (Intel Xeon), summing to 2.2 min.", "r²SCAN single point, 15 runs (spin-polarised, light settings): from 32 s (18 atoms, 72 k-points) to 4.8 min (36 atoms, 32 k-points) on 16 vCPUs, summing to 26 min.", "r²SCAN relaxation, 8 runs: from 18 s (18 atoms, 72 k-points, 3 steps) to 8.0 min (36 atoms, 96 k-points, spin-polarised, 4 steps) on 16 vCPUs (Intel Xeon), summing to 21 min.", "r²SCAN single point with band energies (18 atoms, 192 k-points, bands at 92 k-points, spin-polarised): 2.6 min on 16 vCPUs (Intel Xeon).", "Together these used 13 vCPU-hours."]}}